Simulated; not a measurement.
{"formula": "TlCr5S8", "space_group": "C2/m", "property": "Bader charges", "method": {"name": "r²SCAN, with Bader's analysis of the density", "program": "our DFT code", "known_error": "In our tests on over 100 crystals, our DFT code's and VASP's mean charges of an element differed by 0.01 e in the median, and by about 0.3 e at most, in perchlorates, where our DFT code's match a calculation with all the electrons."}, "notes": ["Sites are numbered by element in the order of the structure's list, and are given only where an element's atoms differ by 0.05 e or more.", "A Bader charge is not an oxidation state: in a salt it's usually smaller, and in an alloy it also counts how the atoms share the space.", "Our own script averages the atoms' charges, and gives any maximum of the density on a bond between two like atoms of a non-metal or metalloid to those atoms.", "The values leave out spin–orbit coupling.", "The remaining notes are on the crystal's structure and ground state.", "r²SCAN can choose the wrong magnetic order, or give one to a crystal that really has none."], "caution": "The crystal's structure or ground state is in some doubt; see the notes after the results.", "structure": {"cell": {"a": 17.769, "b": 3.48, "c": 8.686, "beta": 104.87}, "sites": [["Tl", "2a", 0, 0, 0], ["Cr", "2d", 0, 0.5, 0.5], ["Cr", "4i", 0.1573, 0, 0.4794], ["Cr", "4i", 0.2051, 0, 0.8326], ["S", "4i", 0.0745, 0, 0.6547], ["S", "4i", 0.2615, 0, 0.3448], ["S", "4i", 0.3292, 0, 0.0138], ["S", "4i", 0.4142, 0, 0.6737]], "relaxed_in": "r²SCAN", "starting_structure": "a calculated one from the Materials Project"}, "values": {"mean_charges_e": {"Tl": 0.71, "Cr": 1.4, "S": -0.96}, "charges_of_unlike_sites_e": {"S1": -0.98, "S2": -1.05, "S3": -0.89, "S4": -0.93}, "mean_basin_volumes_Å3": {"Tl": 28.6, "Cr": 9.5, "S": 22.9}}, "ground_state": {"method": "r²SCAN", "program": "our DFT code", "energy_above_hull_meV_per_atom": 0, "magnetic_order": "antiferromagnetic"}, "notes_on_the_results": {"notes": ["The remaining notes are on the crystal's structure and ground state.", "Against the structure on which the magnetic orders were first compared, the lowest one's relaxation strains the crystal by up to 1.4% and shifts atoms by up to 0.09 Å.", "Without a U, the gap in r²SCAN of a compound with moments on an open d shell can be several times too narrow."]}, "run_times": {"this_property": ["Our DFT code, r²SCAN single point with Bader charges (28 atoms, 96 k-points, spin-polarised): 80 s on 16 vCPUs (AMD EPYC)."]}}